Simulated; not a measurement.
{"formula": "MoO3", "space_group": "Pnma", "property": "the electronic and static permittivities, Born charges and optical vibrations at Γ", "method": {"name": "the dielectric response, starting from the crystal as relaxed in HSE06+D3", "program": "our DFT code", "run_in": "HSE06+D3", "by_quantity": ["birefringence: HSE06+D3, of the electrons alone, at long wavelengths; in size", "refractive index: HSE06+D3, of the electrons alone, at long wavelengths"], "in_general": "Perturbation theory gives the electronic permittivity and, except in most magnets, the Born charges. Where it can't take the ground state's functional, another stands in. Harmonic vibrations give the ions' part. Against measurements, r²SCAN's electronic permittivity was typically 5% off (HSE06's 2%), at worst 31% high or 66% low, and the top frequency 3%. Across 120 crystals, r²SCAN's static permittivity was typically 4% off below 20, and 21% above. Our DFT code gives the electrons' response and force constants. A repeat uses VASP. Our own scripts take slopes where runs give only forces or Berry phases, impose symmetry and sum rules, find the modes, and apply Gonze and Lee's formulas.", "caveats": ["Our DFT code calculated the response to a field and the vibrations at Γ by perturbation theory in HSE06+D3, for the relaxed crystal. The force constants come from a coarser k-mesh than usual, and are corrected by the change that r²SCAN shows between the two. The field's k-mesh was a little too coarse. So the response is corrected by two thirds of the change that r²SCAN shows from that mesh to a converged one, since HSE06's electronic permittivity changed by about that share in our tests."]}, "caution": "Some of these results are doubtful; see the notes after them.", "values": {"electronic_permittivity": 4.44, "static_permittivity": 13.0, "refractive_index": 2.108, "birefringence": 0.276, "lowest_optical_vibration_at_Γ_in_cm⁻¹": 41, "highest_vibration_at_Γ_without_the_longitudinal_shift_in_cm⁻¹": 1107, "highest_vibration_at_Γ_with_the_longitudinal_shift_in_cm⁻¹": 1110}, "structure": {"cell": {"a": 14.159, "b": 3.653, "c": 3.889}, "sites": [["Mo", "4c", 0.1019, 0.25, 0.0779], ["O", "4c", 0.0872, 0.25, 0.5184], ["O", "4c", 0.2178, 0.25, 0.0336], ["O", "4c", 0.4359, 0.25, 0.4995]], "relaxed_in": "HSE06+D3", "starting_structure": "a measured one from the Crystallography Open Database"}, "notes_on_the_results": {"notes": ["Our DFT code calculated the response to a field and the vibrations at Γ by perturbation theory in HSE06+D3, for the relaxed crystal. The force constants come from a coarser k-mesh than usual, and are corrected by the change that r²SCAN shows between the two. The field's k-mesh was a little too coarse. So the response is corrected by two thirds of the change that r²SCAN shows from that mesh to a converged one, since HSE06's electronic permittivity changed by about that share in our tests. Uncorrected, its mean is 4.38.", "Electronic permittivity ε∞, with the ions held: 3.78 along a, 4.93 along b and 4.63 along c, with a mean of 4.44. Well below the gap and above the vibrations, the mean gives a refractive index of 2.108, and the birefringence is 0.276. Light that passes straight through the layers has indices of 2.152 and 2.219, which differ by 0.067.", "Born charges in e, as means over directions: Mo +6.24 (principal values +4.64, +6.76 and +7.34), O1 −2.21 (principal values −4.88, −1.11 and −0.64), O2 −1.20 (principal values −2.46, −0.58 and −0.57), O3 −2.83 (principal values −5.65, −1.80 and −1.04).", "Static permittivity, with the ions free and the cell held: 5.92 along a, 23.5 along b and 9.66 along c, with a mean of 13.0. For a field straight across the layers it is 5.92. Of the 8.58 that the ions add to the mean, 3.84 comes from the vibration at 270 cm⁻¹ (kinetic energy 71% O and 29% Mo), 1.89 from that at 548 cm⁻¹ (96% O) and 0.79 from that at 819 cm⁻¹ (90% O). The lowest vibration that adds 0.1 or more is at 193 cm⁻¹ (100% O), and adds 0.45. The polar vibrations' mean frequency, weighted by what each adds and taken over inverse squares, is 324 cm⁻¹. That leaves out those under 193 cm⁻¹, which together add only 0.02.", "Optical vibrations at Γ, without the longitudinal shift, run from 41 to 1107 cm⁻¹, and number 45. The lowest one's kinetic energy is 67% Mo and 33% O, and the highest one's 85% O and 15% Mo. With the field that a long polar wave brings, the highest frequency in any direction is 1110 cm⁻¹."], "on_the_method": {"caveats": ["D3's coefficients change steeply with this crystal's size, which may have given it a false cell, energy, modulus or magnetic order."]}}, "run_times": {"this_calculation": ["Our DFT code, HSE06+D3 DFPT Γ-point phonons with their ground state (16 atoms, 18 k-points): 6.8 min on 16 vCPUs (AMD EPYC).", "Our DFT code, r²SCAN DFPT Γ-point phonons with their ground state, 2 runs (16 atoms): 55 s (18 k-points) and 96 s (50 k-points) on 16 vCPUs (AMD EPYC).", "Our DFT code, HSE06 single point (16 atoms, 16 k-points): 24 s on 16 vCPUs (AMD EPYC).", "Our DFT code, HSE06 DFPT permittivity and Born charges with their ground state (16 atoms, 16 k-points): 6.8 min on 16 vCPUs (Intel Xeon).", "Our DFT code, r²SCAN DFPT permittivity and Born charges with their ground state (16 atoms, 16 k-points): 2.1 min on 4 vCPUs (Intel Xeon).", "Our DFT code, r²SCAN DFPT permittivity and Born charges with their ground state (16 atoms, 50 k-points, 144-point k-mesh for the field's response in a reduced basis): 2.4 min on 16 vCPUs (Intel Xeon).", "Together these used 5.2 vCPU-hours."]}}